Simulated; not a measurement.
{"formula": "CoCrF5", "space_group": "Immm", "property": "surface energy and band edges", "of": {"face": "(1 0 1)", "terminations": ["CoF, with F at 0.84 Å beneath it as cut", "F, with CrF2 at 0.83 Å beneath it as cut"]}, "method": {"name": "r²SCAN+U (U = 2.3 eV on Co and 1 eV on Cr) on a slab", "program": "dft"}, "notes": ["The cut breaks 11.3 Co–F (1.92 to 2.22 Å) and 3.8 Cr–F (1.85 Å) bonds per nm², for the two new faces together.", "The slab's two sides differ, so its energy and stress are their means, and any pair of numbers is in the order of the terminations.", "With a U, the d or f electrons at a face may have several states, and no other was sought.", "The slab is bare and stoichiometric. A learned potential (PET-OMat) chose its cut.", "The remaining notes are on the crystal's structure and ground state.", "In our tests on five chlorides and bromides, the gap in r²SCAN with a U was up to 1.5 eV too narrow. We have tested no fluoride, whose gap may be several eV too narrow.", "r²SCAN+U can choose the wrong magnetic order, or give one to a crystal that really has none."], "caution": "Some of these results are doubtful; see the notes after them.", "structure": {"cell": {"a": 3.707, "b": 6.271, "c": 7.643}, "sites": [["Co", "2a", 0, 0, 0], ["Cr", "2c", 0.5, 0.5, 0], ["F", "2d", 0.5, 0, 0.5], ["F", "4h", 0, 0.306, 0.5], ["F", "4i", 0, 0, 0.2513]], "relaxed_in": "r²SCAN+U (U = 2.3 eV on Co and 1 eV on Cr)", "starting_structure": "a calculated one from the Alexandria database", "slab": {"atoms": 84, "thickness_A": 20.0, "surface_cell": {"a": 5.28, "b": 10.32, "gamma": 102.2}}}, "values": {"mean_surface_energy_J_per_m2": null, "ionisation_energy_eV": null, "electron_affinity_eV": null}, "ground_state": {"method": "r²SCAN+U", "program": "dft", "energy_above_hull_meV_per_atom": 68, "magnetic_order": "antiferromagnetic"}, "notes_on_the_results": {"notes": ["As cut, the slab has an electric field inside, from a polar cut or from charge that passes between its sides, and it wasn't relaxed. Another termination of this face needn't have one. Such a field tilts a slab's levels, and makes its energy depend on its thickness. So its figures are unreliable, and none is given as a value.", "The remaining notes are on the crystal's structure and ground state.", "Another structure of this formula, one built by analogy in space group C2/c, lies 7 meV per atom below the crystal."], "on_the_method": {"known_error": "None applies, since it gives no value."}}, "run_times": {"this_property": ["The learned potential PET-OMat, first guess at the structure, which DFT may not use (14 atoms): 11 s on 4 vCPUs (AMD EPYC).", "The learned potential PET-OMat, screening and relaxations of candidate slabs, 5 runs: from 96 s (at most 96 atoms, 1 face) to 11 min (at most 96 atoms, 12 faces) on 16 vCPUs (AMD EPYC), summing to 22 min.", "r²SCAN+U relaxation in a fixed cell, 10 runs (spin-polarised): from 52 s (14 atoms, 64 k-points, 7 steps) to 28 min (70 atoms, 9 k-points, cell with vacuum, 24 steps) on 16 vCPUs (Intel Xeon), summing to 1.9 h.", "r²SCAN+U single point, 3 runs (14 atoms, spin-polarised): from 20 s (63 k-points) to 25 s (64 k-points) on 4 vCPUs (Intel Xeon), summing to 67 s.", "r²SCAN+U single point, 12 runs (spin-polarised): from 69 s (56 atoms, 9 k-points, cell with vacuum) to 41 min (84 atoms, 66 k-points, cell with vacuum) on 16 vCPUs (Intel Xeon), summing to 77 min.", "r²SCAN+U single point (84 atoms, 66 k-points, spin-polarised, cell with vacuum): 27 min on 32 vCPUs (Intel Xeon).", "r²SCAN+U single point with band energies, 3 runs (9 k-points, bands at 20 k-points, spin-polarised, cell with vacuum): from 5.1 min (70 atoms) to 6.2 min (84 atoms) on 16 vCPUs (Intel Xeon), summing to 17 min.", "r²SCAN+U single point with band energies (14 atoms, 45 k-points, bands at 1 k-point, spin-polarised): 14 s on 4 vCPUs (Intel Xeon).", "HSE06 single point with band energies (14 atoms, 45 k-points, bands at 4 k-points, spin-polarised): 40 s on 16 vCPUs (Intel Xeon).", "HSE06 single point, with its SCF unconverged (56 atoms, 4 k-points, spin-polarised, cell with vacuum): 7.4 min on 16 vCPUs (AMD EPYC).", "HSE06 single point (56 atoms, 4 k-points, spin-polarised, cell with vacuum): 3.0 h on 16 vCPUs (Intel Xeon).", "Together these used 125 vCPU-hours.", "These runs were for 6 cuts of its faces together."]}}